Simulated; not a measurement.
{"formula": "NaCl", "space_group": "Fm-3m", "property": "the optical frequencies, with the atoms that move in each", "method": {"name": "lattice dynamics at Γ, starting from the crystal as relaxed in r²SCAN+rVV10", "program": "our DFT code", "run_in": "r²SCAN+rVV10", "as_run": ["Our DFT code calculated the vibrations at Γ from displacements in r²SCAN+rVV10, for the relaxed crystal."], "in_general": "The harmonic frequencies at the zone centre of the primitive cell are calculated in the ground state's own method and magnetic order, for a metal or an insulator. They leave out the longitudinal shift, anharmonicity and the rest of the zone, so they can't show that a crystal is stable. Against 15 or more crystals' measurements, r²SCAN's and HSE06's highest frequency was typically 2 or 3% off, more if soft. Our DFT code gives the force constants, or VASP the forces on displaced atoms, from which our own scripts take them. The scripts impose the crystal's symmetry and the acoustic sum rule, and find the modes."}, "notes": ["Our DFT code calculated the vibrations at Γ from displacements in r²SCAN+rVV10, for the relaxed crystal."], "values": {"lowest_optical_vibration_at_Γ_in_cm⁻¹": 184, "highest_vibration_at_Γ_without_the_longitudinal_shift_in_cm⁻¹": 184}, "structure": {"cell": {"a": 5.567}, "sites": [["Na", "4a", 0, 0, 0], ["Cl", "4b", 0.5, 0.5, 0.5]], "relaxed_in": "r²SCAN+rVV10", "starting_structure": "a measured one from the Crystallography Open Database"}, "notes_on_the_results": {"notes": ["Optical vibrations at Γ in cm⁻¹: 184 (×3). Its kinetic energy is 61% Na and 39% Cl. In a polar crystal these are the transverse frequencies.", "Each element's frequency in cm⁻¹, if one of its atoms moved in every primitive cell, all in step, with the other atoms held, as a root mean square over sites and directions: Na 143 and Cl 115. That leaves out the forces between an atom and its own copies, the nearest 3.9 Å away, so an atom that moved alone could be far faster. The root mean square of all the frequencies at Γ, with the three acoustic ones as zero, is 130 cm⁻¹."]}, "run_times": {"this_calculation": ["Our DFT code, r²SCAN+rVV10 finite-difference Γ-point phonons with their ground state (2 atoms, 6×6×6 k-mesh): 26 s on 4 vCPUs (Intel Xeon)."]}}